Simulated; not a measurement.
{"formula": "Ag2GeO3", "space_group": "P2_12_12_1", "property": "point defect", "of": {"defect": "interstitial Ge"}, "method": {"name": "DD-RSH-CAM supercell at one k-point, with the atoms held where r²SCAN left them after a search in PBEsol, and corrected for its size", "program": "VASP 6.6.1, with our DFT code for the band gap and the permittivities, and pydefect 0.10.1 for the correction", "known_error": "This sort of defect wasn't checked systematically, but donors' levels deeper than 0.1 eV were 0.4 eV from measured ones on average, and anion vacancies' 0.2 eV."}, "notes": ["Those differ slightly, which adds to the error of any difference between the runs, and can by itself fail a check.", "Charges from +4 to 0 were calculated, in a supercell of 96 atoms whose images lie 11.6 Å apart. There, at one mean-value k-point, away from Γ, VASP relaxed 18 defect structures with PBEsol, and then, with r²SCAN, the best at each charge that the defect held. A relaxation stops, often at its first step in the second functional, once it is predicted to gain under 4 meV more in the first or 8 meV in the second, and that gain is counted. One that runs out of steps may have up to 50 meV left. The size correction (after Kumagai and Oba) uses a static permittivity of 9.2 to 9.7 by axis, from our DFT code's perturbation theory with r²SCAN. That functional gives this crystal a direct gap of only 0.51 eV, so the permittivity is a rough one, from a coarse k-mesh that avoids the points of high symmetry.", "Only its likeliest places were calculated, so a lower one may have been missed. Only the nearest neighbours are listed, so longer bonds may be left out.", "In our tests on nine oxides of Zn, Cd or main-group metals, DD-RSH-CAM's gap was always wider than the measured one, by 0.7 eV on average. So this gap may be too wide, and levels may lie nearer one edge or both than is given.", "The remaining notes are on the crystal's structure and ground state.", "r²SCAN puts Cu's and Ag's filled d levels too high, so such a compound's gap is typically 0.8 to 1.5 eV too narrow, and can close."], "caution": "Some of these results are doubtful; see the notes after them.", "values": {"host_band_gap_eV": 2.11, "stable_charges": null, "transition_levels": [{"charges": "+2/+1", "above_valence_band_eV": null, "below_conduction_band_eV": null}, {"charges": "+1/0", "above_valence_band_eV": null, "below_conduction_band_eV": null}]}, "structure": {"cell": {"a": 4.655, "b": 6.985, "c": 10.569}, "sites": [["Ag", "4a", 0.0174, 0.1039, 0.2729], ["Ag", "4a", 0.0905, 0.1292, 0.6245], ["Ge", "4a", 0.019, 0.6319, 0.5646], ["O", "4a", 0.1516, 0.9154, 0.959], ["O", "4a", 0.1945, 0.6436, 0.7107], ["O", "4a", 0.2279, 0.3282, 0.9404]], "relaxed_in": "r²SCAN", "starting_structure": "a calculated one from the Materials Project"}, "ground_state": {"method": "r²SCAN", "program": "our DFT code", "energy_above_hull_meV_per_atom": 15, "magnetic_order": "none"}, "notes_on_the_results": {"notes": ["VASP then ran DD-RSH-CAM on three of the defect's structures and on the perfect cell, with the atoms held. Those are the states that were stable in r²SCAN or might become so, and the hybrid hasn't tested any other charge. The valence-band top is the perfect cell's highest level, moved by r²SCAN's step from its k-point to the true top, and the gap of 2.1 eV is DD-RSH-CAM's by our DFT code. DD-RSH-CAM's share of exact exchange falls from 100% at short range to 19% at long range, which is the inverse of the crystal's electronic permittivity, and is half way between at 0.4 Å.", "As the Fermi level rises through the gap, the defect's charge seems to go from +2 to +1, then 0. (+2/+1) isn't settled: at a charge of +1, no state was found that holds its electron, but with a calculated band mass of 0.55 free-electron masses that would be bound too tightly for a hydrogen-like model. (+1/0) isn't settled: at a charge of +1, no state was found that holds its electron, but with a calculated band mass of 0.55 free-electron masses that would be bound too tightly for a hydrogen-like model. It isn't known whether the defect can turn negative.", "Counting from the valence-band top, the study from r²SCAN's energies, in HSE06's gap of 1.3 eV, has (+2/+1) not settled; (+1/0) not settled. Not all of that study's levels are settled.", "At a charge of +2, it has 2 O at 1.87 Å.", "In DD-RSH-CAM some of the charge is in a band at a charge of +1, so that state is left out.", "At a charge of +2, DD-RSH-CAM leaves a force of 1.5 eV/Å, net of any in the perfect cell, on an atom, so that state might gain up to some tenths of an eV by relaxing.", "These further numbers aren't settled. A state at a charge of +1 isn't counted, since some of the charge is in a band. If it is counted, then by DD-RSH-CAM's own states, at +2, +1 and 0, (+2/+1) lies 0.12 eV inside the conduction band, and (+1/0) lies 1.16 eV inside the conduction band. The energy of so spread an electron depends on the cell. At its one k-point, the perfect crystal's lowest empty level lies 0.60 eV above the conduction-band bottom, and the electron gains up to 0.30 eV by exchange with itself."]}, "run_times": {"this_property": ["Our DFT code, r²SCAN DFPT permittivity and Born charges with their ground state (24 atoms, 120 k-points, 440-point k-mesh for the density and further k-points of its own for the field's response): 12 min on 16 vCPUs (Intel Xeon).", "Our DFT code, RPA@r²SCAN dielectric matrix at one q-point with its ground state (24 atoms, 2 k-points, 1,433 empty bands, 150 eV screening cutoff): 34 s on 16 vCPUs (AMD EPYC).", "Our DFT code, DD-RSH-CAM single point (24 atoms, 64 k-points): 3.1 min on 32 vCPUs (Intel Xeon).", "Our DFT code, DD-RSH-CAM's screened stand-in single point with band energies (24 atoms, 64 k-points, bands at 1 k-point): 1.9 min on 32 vCPUs (AMD EPYC).", "Our DFT code, r²SCAN single point (24 atoms, 36 k-points): 24 s on 4 vCPUs (AMD EPYC).", "Our DFT code, HSE06 single point with band energies (24 atoms, 64 k-points, bands at 1 k-point): 2.7 min on 32 vCPUs (AMD EPYC).", "Our DFT code, r²SCAN single point with band energies (24 atoms, 64 k-points, bands at 4 k-points): 1.7 min on 4 vCPUs (Intel Xeon).", "Our DFT code, r²SCAN DFPT permittivity and Born charges with their ground state (24 atoms, 30 k-points): 5.7 min on 16 vCPUs (AMD EPYC).", "Our DFT code, r²SCAN DFPT Γ-point phonons with their ground state (24 atoms, 30 k-points): 79 min on 16 vCPUs (AMD EPYC).", "pydefect, finite-size charge corrections, 17 runs: 2 to 3 s each on 4 vCPUs (AMD EPYC), summing to 35 s.", "Its runs, timed or not, include those on the perfect crystal, and the semilocal search for the defect's structures."]}}